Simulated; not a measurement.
{"formula": "FeRh3Zn2", "space_group": "P4/mmm", "property": "orbital make-up of the electronic states", "method": {"name": "r²SCAN, with Löwdin's projections of the states", "program": "our DFT code", "known_error": "In our tests on 61 crystals, our DFT code and VASP agreed within 0.05 eV on a centre and 1 point on a share nine times in ten, but another choice of orbitals often changes a share by 10 to 60% of itself, and typically moves a centre by 0.1 eV, or by 0.3 for an early metal's d and 0.7 for a metal's p."}, "notes": ["Our DFT code projects the states on free atoms' orbitals, made orthogonal by Löwdin's method, and our own script averages over energy, so counts and shares are approximate.", "A shell's centre is the mean energy of the middle 80% of its filled states, over all its element's atoms, and its marks are the means around their 10% and 90% points. Its count includes its share of the bonds, so a formally empty shell has one too.", "In our tests against measurement (in arXiv:1505.05245 and arXiv:2007.11150), r²SCAN put the d states of Zn and Cd 1.6 to 3.2 eV too high.", "Energies are from the Fermi level, and states are counted down to −12 eV, or −17 for Zn 3d. A shell may have gaps between its marks, so its centre is a mean and needn't be a level. Weight in a distant band can pull a mark far out, and the centre too.", "Densities of states are of both spins, and are converged to about 5%, except beside narrow peaks and in dips. Those at the Fermi level are averaged over about 0.1 eV, so beside a steep edge they take in its tail.", "The rest of the states lies in shells that aren't named, such as most elements' outer s, or in no orbital, as between the atoms. Most metals' empty p shells aren't projected on, so their neighbours' counts and shares take in part of that weight.", "The remaining notes are on the crystal's structure and ground state.", "r²SCAN can give a metal moments that are too large, or that the real one lacks, and can choose the wrong order."], "caution": "The crystal's structure or ground state is in some doubt; see the notes after the results.", "values": {"filled_shells": {"Fe 3d": {"electrons_per_atom": 6.4, "centre_eV": -3.77, "lower_mark_eV": -5.4, "upper_mark_eV": -1.4}, "Rh 4d": {"electrons_per_atom": 8.6, "centre_eV": -2.33, "lower_mark_eV": -5.0, "upper_mark_eV": -0.7}, "Zn 3d": {"electrons_per_atom": 10.0, "centre_eV": -6.84, "lower_mark_eV": -7.2, "upper_mark_eV": -5.9}}, "states_at_the_fermi_level_per_eV_per_atom": 0.28, "mean_states_per_eV_per_atom_in_ranges_from_the_fermi_level": {"−1.5 to 0 eV": 1.09, "−0.3 to 0 eV": 0.35, "0 to 0.3 eV": 0.28, "0 to 1.5 eV": 0.49}, "shares_at_the_fermi_level_percent": {"Rh 4d": 59, "Fe 3d": 8, "Zn 3d": 2, "the rest": 31}, "states_at_the_fermi_level_per_eV_per_atom_of_its_element": {"Fe 3d": 0.14, "Rh 4d": 0.33, "Zn 3d": 0.015}}, "structure": {"cell": {"a": 3, "c": 8.882}, "sites": [["Fe", "1a", 0, 0, 0], ["Rh", "1d", 0.5, 0.5, 0.5], ["Rh", "2h", 0.5, 0.5, 0.1633], ["Zn", "2g", 0, 0, 0.3346]], "relaxed_in": "r²SCAN", "starting_structure": "a calculated one from the Alexandria database"}, "ground_state": {"method": "r²SCAN", "program": "our DFT code", "energy_above_hull_meV_per_atom": 0, "magnetic_order": "antiferromagnetic"}, "notes_on_the_results": {"notes": ["Within 1.5 eV of the Fermi level the density of states, per eV and atom and averaged over about 0.1 eV, is highest (1.65) at −0.75 eV. Within 1.5 eV of the Fermi level it is lowest (0.28) at +0.20 eV.", "The remaining notes are on the crystal's structure and ground state.", "The ground state leaves out spin–orbit coupling, which is strong on Rh, and can change or remove the moments, and with them the order and any gap."]}, "run_times": {"this_property": ["Our DFT code, r²SCAN single point with density of states (12 atoms, 432 k-points, 1,936-point k-mesh for the density of states, spin-polarised): 58 s on 16 vCPUs (AMD EPYC)."]}}